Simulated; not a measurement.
{"formula": "La2Ir4ZnSn3", "space_group": "P-4m2", "property": "optical response and colour of a metal", "method": {"name": "r²SCAN", "program": "dft", "known_error": "In our tests on 21 metals, its reflectance near 633 nm missed the measured one by 4 percentage points in the median, but by 19 to 28 in copper, TiN and AuAl₂, and in an earlier test by 38 in VN."}, "notes": ["The spectrum is that of independent particles, without local fields or spin–orbit coupling. The free electrons' damping isn't calculated, but taken as 0.1 eV. The transitions between bands are smeared by 0.1 eV, and their lifetimes, which would smooth peaks and dips, are left out.", "A reflectance is a flat surface's at normal incidence, and the colour is that of its mirror reflection in daylight. They and ε are means over polarisations. The film is free-standing and has that mean ε, and the sunlight is AM1.5G. The sphere is far smaller than the wavelength, and a value for a range is a mean over photon energy.", "r²SCAN misplaces the f levels of La, so the transitions from or to them are unreliable.", "The lowest plasmon is taken as the first energy at which ε₁ rises through zero with an ε₂ under 2, or under 5 if that zero is sharp. The strongest peak of energy loss can lie far higher. Over 8 eV ε₁ often grazes zero, so the plasmon can be many eV wide, and another zero could have counted. Its energy hasn't been tested against measurement."], "structure": {"cell": {"a": 4.395, "c": 10.979}, "sites": [["La", "2g", 0, 0.5, 0.2548], ["Ir", "1a", 0, 0, 0], ["Ir", "1b", 0.5, 0.5, 0], ["Ir", "2g", 0, 0.5, 0.6314], ["Zn", "1c", 0.5, 0.5, 0.5], ["Sn", "1d", 0, 0, 0.5], ["Sn", "2g", 0, 0.5, 0.8692]], "relaxed_in": "r²SCAN", "starting_structure": "a calculated one from the Alexandria database"}, "values": {"unscreened_plasma_energy_of_free_electrons_eV": 3.53, "least_unscreened_plasma_energy_over_polarisations_eV": 2.9, "polarisation_of_plasmon_and_onset": "across c", "lowest_plasmon_eV": 13.87, "interband_onset_eV": null, "reflectance_percent": {"450 nm": 51, "550 nm": 52, "633 nm": 54, "650 nm": 54}, "permittivity_at_633_nm": {"ε1": 0.74, "ε2": 21}, "interband_ε2": {"0.5 eV": 42, "0.75 eV": 35, "1 eV": 22, "1.25 eV": 26, "1.5 eV": 24, "2 eV": 20, "3 eV": 12, "5 eV": 7.9}, "colour_CIELAB": {"L*": 77, "a*": 1, "b*": 1, "C*": 1}, "sunlight_absorbed_by_an_opaque_piece_percent": 45, "daylight_through_a_10_nm_film_percent": 24, "width_of_hyperbolic_range_eV": 0.0, "absorption_of_a_small_sphere_in_water_um2_per_um3": {"400 to 700 nm": 16, "700 to 1350 nm": 5.3}, "mean_interband_ε2_from_800_to_2500_nm": 28}, "ground_state": {"method": "r²SCAN", "program": "dft", "energy_above_hull_meV_per_atom": 30, "magnetic_order": "none"}, "notes_on_the_results": {"notes": ["The free electrons' plasma energy is 3.53 eV (3.8 across c and 2.9 along c). The plasmon is given for light polarised across c, where the crystal conducts best. That polarisation's ε₁ first rises through zero at 0.83 eV, but with an ε₂ of 20 that is too damped to count as a plasmon. The lowest zero that is sharp, or has little loss, is the plasmon at 13.87 eV.", "For light polarised across c, the ε₂ of the transitions between bands is already over 1 at 0.3 eV, the lowest energy that is looked at, so no onset is given. A clear window, in which it stays under 1 just above the plasmon, is looked for only where the plasmon lies under 5 eV.", "At 633 nm, depending on the polarisation, it reflects 56% across c and 50% along c, a contrast of 6 points.", "The absorption of a small sphere of it in water has no strong, clear peak between 0.5 and 5 eV, but rises to 51 μm² per μm³ by 5 eV. The sphere's plasmon needs ε₁ near −3.5 and a small ε₂.", "From 6.00 eV to 7.36 eV, ε₁ is negative for one polarisation and positive for another, and that is the widest of several such stretches. But to count as hyperbolic it has to be larger in size than ε₂ in both, and no such range is 0.05 eV wide. Within that stretch it comes nearest at 6.85 eV, where ε is 0.75 + 5.6i across c and −0.72 + 5.3i along c."]}, "run_times": {"this_property": ["r²SCAN single point with independent-particle optics (10 atoms, 294 k-points, 147-point k-mesh for the optics, 181 bands, k·p interpolation between the k-points): 2.0 min on 4 vCPUs (AMD EPYC)."]}}